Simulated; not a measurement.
{"formula": "K2PdPo2", "space_group": "Immm", "property": "band gap", "method": {"name": "HSE06, without phonons or spin–orbit coupling, but for the values that name the coupling", "program": "dft", "known_error": "In our tests on nine compounds of Pd, Pt or Ir without moments, none an oxide, fluoride or chloride, HSE06 missed the measured gap by 0.3 eV on average, either way."}, "notes": ["HSE06's band edges were sought on its k-mesh, at points where the ground state's bands lie at or near their edges, and where its own levels pointed to a narrower gap. So a place that symmetry doesn't fix is usually taken from those bands, and is only rough.", "The change that spin–orbit coupling makes to the gap is from HSE06 made self-consistent with it.", "Coordinates of k are in the reciprocal axes of the conventional cell.", "The remaining notes are on the crystal's structure and ground state.", "Nearly all the compounds of Po from which the hull is built are copies of like elements' compounds, so a missing competing phase is likelier than usual."], "caution": "Some of these results are doubtful; see the notes after them.", "values": {"band_gap_eV": 0.27, "gap_type": "indirect", "valence_top_at": "Γ", "conduction_bottom_at": "near k = (0.27, 0.49, 0)", "least_direct_gap_eV": 1.49, "least_direct_gap_at": "near k = (0.27, 0.52, 0)", "band_gap_with_spin_orbit_eV": 0.0}, "structure": {"cell": {"a": 4.09, "b": 7.976, "c": 10.449}, "sites": [["K", "4i", 0, 0, 0.2919], ["Pd", "2b", 0, 0.5, 0.5], ["Po", "4g", 0, 0.2299, 0]], "relaxed_in": "r²SCAN+rVV10", "starting_structure": "a guess, made by putting other elements into another crystal's structure, with its cell estimated from like compounds, by learned potentials and a fit to DFT's volumes"}, "ground_state": {"method": "r²SCAN+rVV10", "program": "dft", "energy_above_hull_meV_per_atom": 10, "band_gap_eV": 0.1, "band_gap_with_spin_orbit_eV": 0.0, "magnetic_order": "none"}, "notes_on_the_results": {"notes": ["With the coupling, any gap is under 0.05 eV.", "The remaining notes are on the crystal's structure and ground state.", "Spin–orbit coupling takes the ground state's density of states at the Fermi level from 0.00 to 0.21 per eV per atom."]}, "run_times": {"this_property": ["HSE06 single point with band energies, 2 runs (5 atoms): 20 s (81 k-points, bands at 10 k-points) and 45 s (128 k-points, bands at 6 k-points) on 16 vCPUs (AMD EPYC).", "HSE06+SOC single point with band energies (5 atoms, 81 k-points, bands at 2 k-points): 6.4 min on 16 vCPUs (AMD EPYC).", "Together these used 2.0 vCPU-hours."]}}